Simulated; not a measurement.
{"formula": "C8H6N2O5W", "space_group": "P-1", "property": "effective masses", "method": {"name": "r²SCAN+rVV10 without spin–orbit coupling or phonons, as the bare bands' conductivity masses, averaged over each edge's carriers at 300 K", "program": "The DFT code and BoltzTraP2 26.3.1"}, "notes": ["A carrier's mass is the harmonic mean over directions.", "The distance to the next band is the least at one k-point, among the states within 0.1 eV of the edge.", "A density-of-states mass gives the effective density of states at 300 K, and can lie under the conductivity mass where a band isn't parabolic.", "Spin–orbit coupling on its heavy atoms can change the masses markedly.", "Values are capped at 50 mₑ. A heavier mass is only rough, and the interpolation's noise can make it far too light.", "Coordinates of k are in the reciprocal axes of the conventional cell.", "The remaining notes are on the crystal's structure and ground state.", "In a crystal of molecules, the gap in r²SCAN+rVV10 was typically 35 to 45% narrower than by G₀W₀ in our tests."], "caution": "Some of these results are doubtful; see the notes after them.", "values": {"electron_mass_mₑ": 1.9, "electron_masses_by_direction_mₑ": {"at 4° from a": 0.71, "at 9° from [111]": 6.0, "at 10° from [01−1]": "over 50"}, "electron_density_of_states_mass_mₑ": 4.0, "effective_density_of_conduction_states_at_300_K_per_cm3": 2e+20, "conduction_bottom_at": "zone-boundary point k = (0, 0, 0.5)", "distance_to_the_next_conduction_band_eV": 0.01, "hole_mass_mₑ": 33, "hole_masses_by_direction_mₑ": {"at 7° from a": 17, "at 11° from the normal to the ac plane": 44, "at 15° from c": "over 50"}, "hole_density_of_states_mass_mₑ": 21, "effective_density_of_valence_states_at_300_K_per_cm3": 2.3e+21, "valence_top_at": "zone-boundary point k = (0.5, 0, 0)", "distance_to_the_next_valence_band_eV": 0.0}, "structure": {"cell": {"a": 6.53, "b": 8.466, "c": 9.895, "alpha": 96.81, "beta": 105.18, "gamma": 99.29}, "sites": [["W", "2i", 0.133, 0.1785, 0.2912], ["C", "2i", 0.0286, 0.0835, 0.7631], ["C", "2i", 0.0569, 0.7825, 0.8952], ["C", "2i", 0.0905, 0.7476, 0.6185], ["C", "2i", 0.0801, 0.3674, 0.7827], ["C", "2i", 0.2984, 0.4075, 0.3299], ["C", "2i", 0.2883, 0.3221, 0.8696], ["C", "2i", 0.305, 0.1348, 0.4823], ["C", "2i", 0.3566, 0.1207, 0.1966], ["O", "2i", 0.1687, 0.7545, 0.997], ["O", "2i", 0.2137, 0.6959, 0.5708], ["O", "2i", 0.3972, 0.5381, 0.3456], ["O", "2i", 0.4013, 0.1098, 0.5902], ["O", "2i", 0.4868, 0.0967, 0.1417], ["N", "2i", 0.0555, 0.7926, 0.2837], ["N", "2i", 0.2226, 0.1457, 0.8551], ["H", "2i", 0.002, 0.4332, 0.8497], ["H", "2i", 0.1083, 0.4391, 0.7022], ["H", "2i", 0.2118, 0.8053, 0.3396], ["H", "2i", 0.3303, 0.0758, 0.8881], ["H", "2i", 0.3363, 0.379, 0.9812], ["H", "2i", 0.4239, 0.3525, 0.8258]], "relaxed_in": "r²SCAN+rVV10", "starting_structure": "a measured one from the Crystallography Open Database"}, "ground_state": {"method": "r²SCAN+rVV10", "program": "dft", "energy_above_hull_meV_per_atom": 375, "magnetic_order": "none"}, "notes_on_the_results": {"notes": ["Electrons, whose edge lies at the zone-boundary point k = (0, 0, 0.5): 0.71 mₑ at 4° from a, 6.00 at 9° from [111] and 160 at 10° from [01−1], with a harmonic mean of 1.89. Their density-of-states mass, with all bands and valleys, is 4.04 mₑ. At the edge's own wavevector, the next band lies 0.12 eV higher. Among the states within 0.1 eV of the edge, that vertical distance falls to about 0.01 eV.", "The valence band comes within 0.02 eV of its top at the zone-boundary point k = (0, 0, 0.5) too.", "Holes, whose edge lies at the zone-boundary point k = (0.5, 0, 0): 16.8 mₑ at 7° from a, 43.9 at 11° from the normal to the ac plane and 110 at 15° from c, with a harmonic mean of 33.0. Their band comes within 0.02 eV of that edge at the zone-boundary point k = (0, 0, 0.5), where the gap counts as direct. Their density-of-states mass, with all bands and valleys, is 20.6 mₑ. At the edge's own wavevector, the next band lies 0.15 eV lower. Among the states within 0.1 eV of the edge, that vertical distance falls to zero.", "The remaining notes are on the crystal's structure and ground state.", "Its volume ends 5% smaller than in the measured structure from which it began. The calculation leaves out thermal and zero-point expansion."], "on_the_method": {"known_error": "We have no test on crystals of molecules or on bands as narrow as its holes', whose masses depend strongly on the functional, and whose real carriers often hop as small polarons."}}, "run_times": {"this_property": ["r²SCAN+rVV10 single point with band energies, 5 runs (44 atoms, 20 k-points): from 29 s (bands at 62 k-points) to 60 s (bands at 320 k-points) on 16 vCPUs (Intel Xeon), summing to 4.2 min.", "BoltzTraP2, band interpolation and Boltzmann transport (44 atoms, 11 bands, 588 irreducible k-points): 7 s on 4 vCPUs (AMD EPYC).", "Together these used 67 vCPU-minutes."]}}